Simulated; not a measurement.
{"formula": "AlPS4", "space_group": "P-1", "property": "band gap", "method": {"name": "HSE06, without phonons or spin–orbit coupling, but for the values that name the coupling", "program": "dft", "known_error": "In our tests on 150 semiconductors to which it gave 1 to 4 eV, HSE06 missed the measured gap by 0.3 eV on average, and was up to about 1 eV too narrow in ionic ones."}, "notes": ["HSE06's band edges were sought on its k-mesh, at points where the ground state's bands lie at or near their edges, and where its own levels pointed to a narrower gap. So a place that symmetry doesn't fix is usually taken from those bands, and is only rough.", "Coordinates of k are in the reciprocal axes of the conventional cell."], "values": {"band_gap_eV": 3.42, "gap_type": "indirect", "valence_top_at": "near k = (−0.31, 0.04, 0.16)", "conduction_bottom_at": "near k = (0.46, 0.07, 0.04)", "least_direct_gap_eV": 3.52, "least_direct_gap_at": "near k = (0.42, 0.1, 0.01)", "band_gap_with_spin_orbit_eV": 3.42}, "structure": {"cell": {"a": 5.786, "b": 6.731, "c": 6.877, "alpha": 96.08, "beta": 98.06, "gamma": 90.71}, "sites": [["Al", "2i", 0.227, 0.3702, 0.368], ["P", "2i", 0.2892, 0.7164, 0.7197], ["S", "2i", 0.0587, 0.7324, 0.9129], ["S", "2i", 0.0731, 0.7235, 0.4489], ["S", "2i", 0.4413, 0.0878, 0.2562], ["S", "2i", 0.4548, 0.4409, 0.7176]], "relaxed_in": "r²SCAN+rVV10", "starting_structure": "a calculated one from the Alexandria database"}, "ground_state": {"method": "r²SCAN+rVV10", "program": "dft", "energy_above_hull_meV_per_atom": 53, "band_gap_eV": 2.74, "magnetic_order": "none"}, "notes_on_the_results": {"notes": ["At their nearest, the two edges' k-points lie 0.29 Å⁻¹ apart.", "Spin–orbit coupling doesn't change the gap in r²SCAN on this structure, and so is taken not to change HSE06's.", "The remaining notes are on the crystal's structure and ground state.", "The crystal lies 53 meV per atom above another structure of this formula, one built by analogy with a form of GaPS₄, in space group P2_1/c.", "Another structure of this formula, a measured one (COD 1528186) in space group P222, lies 30 meV per atom below the crystal."]}, "run_times": {"this_property": ["HSE06 single point with band energies (12 atoms, 36 k-points, bands at 9 k-points): 12 s on 16 vCPUs (AMD EPYC).", "r²SCAN single point (12 atoms, 36 k-points): 6 s on 4 vCPUs (AMD EPYC).", "r²SCAN single point (12 atoms, 160 k-points): 9 s on 16 vCPUs (Intel Xeon).", "r²SCAN single point with band energies, 3 runs (12 atoms, 36 k-points): from 4 s (bands at 68 k-points) to 5 s (bands at 90 k-points) on 16 vCPUs, summing to 14 s.", "r²SCAN single point with band energies (12 atoms, 36 k-points, bands at 30 k-points): 13 s on 4 vCPUs (Intel Xeon).", "r²SCAN+SOC single point with band energies (12 atoms, 36 k-points, with a search for the band edges over many further k-points): 8 s on 16 vCPUs (Intel Xeon).", "Together these used 13 vCPU-minutes.", "Of these, the runs added for a study of the band edges with spin–orbit coupling (methods run: r²SCAN, r²SCAN+SOC) used 9.5 vCPU-minutes.", "A calculation may also rest on runs that weren't added for it."]}}